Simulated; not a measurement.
{"formula": "PdAuBi4", "space_group": "P2_1/c", "property": "Mössbauer parameters", "of": {"nucleus": "197Au"}, "method": {"name": "r²SCAN+rVV10", "program": "dft", "known_error": "Those of linear gold(I) were 11 to 38% too small, and those of square-planar gold(III) up to 1.9 mm/s off, most of all where the measured one is near zero."}, "notes": ["Spin–orbit coupling is left out, which can move the gradients at and beside Au and Bi. In our tests it moved some heavy elements' by next to nothing, and Bi's in Bi₂Se₃ by over half.", "The line was fitted to shifts from −1.47 to +2.45 mm/s, so one outside that range may be further off."], "caution": "Some of these results are doubtful; see the notes after them.", "structure": {"cell": {"a": 6.831, "b": 6.836, "c": 6.833, "beta": 89.96}, "sites": [["Pd", "2a", 0, 0, 0], ["Au", "2d", 0.5, 0, 0.5], ["Bi", "4e", 0.1209, 0.133, 0.6335], ["Bi", "4e", 0.3639, 0.6253, 0.6243]], "relaxed_in": "r²SCAN+rVV10", "starting_structure": "a calculated one from the Alexandria database"}, "values": {"sites": {"Au": {"isomer_shift_mm_per_s": null, "quadrupole_splitting_mm_per_s": 0.12}}}, "ground_state": {"method": "r²SCAN+rVV10", "program": "dft", "energy_above_hull_meV_per_atom": 18, "magnetic_order": "none"}, "notes_on_the_results": {"notes": ["The parameters are for atoms at rest. Velocities are for the γ ray of 77.3 keV. The splitting has the sign of eQVzz, for the ground level's tabulated quadrupole moment Q of +547 mb (Stone, IAEA, INDC(NDS)-0833, 2021).", "At Au the isomer shift comes out as +3.03 mm/s.", "At Au, a coarser mesh of k-points changes the quadrupole splitting by 0.06 mm/s.", "So its gradient, in 10²¹ V/m², isn't given as a value: Vzz = +1.04 at 62° to its shortest bond (to Bi) and η = 0.69.", "By Löwdin's projections in the DFT code, Au's d orbitals hold 9.59 electrons, and dxy + dx²−y² − (dxz + dyz)/2 − dz² is −0.03, with z along the axis of Vzz. These counts move charge from anions to cations, so they compare only between sites with like neighbours, and to about 0.03 electron. A positive imbalance makes Vzz more positive, but uneven p orbitals, which aren't counted, often outweigh it.", "The isomer shift is against a source in Pt, from the density at the nucleus by a straight line that is fitted to the measured shifts of 12 sites. It misses those by nearly a fifth of their range, so the shift isn't given as a value."]}, "run_times": {"this_property": ["r²SCAN+rVV10 single point with electric field gradients (12 atoms, 588 k-points): 33 s on 16 vCPUs (Intel Xeon).", "r²SCAN+rVV10 single point with electric field gradients on a coarser k-mesh as a check (12 atoms, 250 k-points): 55 s on 4 vCPUs (Intel Xeon).", "r²SCAN+rVV10 single point (12 atoms, 250 k-points): 35 s on 16 vCPUs (Intel Xeon).", "Together these used 22 vCPU-minutes."]}}